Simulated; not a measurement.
{"material": "amorphous HfAl₂O₅", "defect": "V in place of Hf", "method": "These results are calculated by density functional theory, in the hybrid HSE06 unless a key names another functional. The film is modelled by 6 periodic cells, with no surface, which were chosen from 8 for a low energy and a wide gap. First the learned potential PET-MAD-S 1.6 quenched them from the melt at about 70 K/ps, with springs to keep hot anions from pairing. r²SCAN then aged each by keeping whichever of over 100 local disturbances lowered it, and r²SCAN+rVV10 relaxed it to zero stress. Plain r²SCAN then relaxed its atoms once more. Each site is a random Hf atom of a cell. The film only relaxes about the defect, and isn't melted or annealed with it, so an impurity that was there during growth may be bonded otherwise. Our plane-wave PAW DFT code relaxed each charge at fixed volume and spin, first in r²SCAN (500 eV) from distorted starts and from the neighbouring charges' structures, and then in HSE06 (450 eV) from the best of those, at the k-point (¼, ¼, ¼), with Γ too for the band edges. Spin–orbit coupling and zero-point motion are left out. Charged cells have Kumagai and Oba's correction, and vertical levels that of Gake et al., both in our own code, with the film's dielectric constants from perturbation theory in r²SCAN, at Γ in one to three of its cells.", "known_error": "In our tests, mostly on vacancies, H and main-group guests in oxides and nitrides, a site's thermodynamic level in HSE06 moved by 0.05 eV in VASP at the same structures (root mean square), by 0.2 in a cell four times as large, and by 0.2 with 60% more starts, which moved a mean of six sites by 0.1. Most hardly moved, and a few by 1 eV or more. Those starts moved HSE06's vertical levels by 0.4 eV, and formation energies in both HSE06 and r²SCAN by 0.2, apart from two sites in Si₃N₄. Where we compared them, HSE06's gaps of such cells lay from about 1.5 eV under measured ones (SiO₂ and AlN) to about 1 over (Nb₂O₅), so whether a level near an edge is in a real film's gap isn't settled.", "check_against_measurements": "In HSE06, eleven vertical levels in amorphous oxides were 0.9 eV from measured absorption, photoemission and detrapping energies (root mean square), which misses our bar of 0.6, though an absorption also has the attraction that these leave out. The error in a change was 1.2 eV, against 2.1 for predicting none. HSE06's thermodynamic levels in two silicate glasses failed against redox potentials in melts: under 80% of pairs were in order, and changes were worse than predicting none. A melt compensates each charge and these cells don't, and the errors follow the defect's charge, by about 1 eV for each unit.", "definitions": "A level is the Fermi level at which two relaxed charges are equal in energy, whatever barrier lies between them. A vertical level keeps the atoms of its first charge, and has no attraction between electron and hole. Each method's edges are its own highest filled and lowest empty levels of the same cell with nothing added. They can be tail states, and they and the film's own traps can lie on the miscoordinated atoms that a fast quench leaves. U is the level at which a charge gains an electron less that at which it loses one. It is given only at sites where every carrier is on or beside the defect, and the spin on the V changes in both steps with no bond between anions made or broken, so its mean needn't be the difference of the mean levels. A carrier counts as spread if under about half of it lies in a sphere of 15 atoms' volume. So small a cell can't hold a shallow, hydrogen-like state. A state with no unpaired electron is spin-restricted. Each method has its own state of each charge, which is the lowest that it found, except that one with a spread carrier has to be 0.7 eV lower to count, and one with a carrier trapped elsewhere 0.5 eV. Charges that weren't tried can be lower, as the film itself can trap further carriers. A bond is any contact within 0.45 Å of the covalent radii's sum that no third atom bridges at over 80°. Formation energies have the Fermi level at the method's own valence edge, and exchange atoms with bcc V and hcp Hf. They leave out what the glass itself gained, where undoing the defect shows a gain. If the V held all the change, its formal valence would be the charge plus 4. An atom's spin or share is that in its Voronoi cell.", "charges_tried": ["+1", "0", "−1", "−2"], "site": "1 of 6", "place_angstrom": [8.6, 4.65, 5.59], "bonds_of_the_Hf_that_was_there_in_r2scan": "O at 1.92, O at 2.04, O at 2.09, O at 2.19, O at 2.21, O at 2.30, O at 2.47 Å", "the_host_cells_atoms_by_number_of_bonds_in_r2scan": {"Al": {"4": 7, "5": 19, "6": 2}, "Hf": {"5": 1, "6": 4, "7": 8, "8": 1}, "O": {"2": 2, "3": 48, "4": 20}}, "structure_before_relaxing_made_from_the_r2scan_host": {"lattice_angstrom": [[10.701, 0.429, -0.087], [0.432, 10.55, 0.058], [-0.091, 0.06, 11.03]], "positions_angstrom": {"Al1": [8.18, 1.33, 3.96], "Al2": [1.84, 8.14, 5.42], "Al3": [6.03, 7.65, 1.26], "Al4": [7.5, 6.1, 3.25], "Al5": [4.05, 1.26, 1.24], "Al6": [1.04, 1.0, 4.58], "Al7": [5.02, 3.07, 10.17], "Al8": [5.67, 1.06, 7.17], "Al9": [3.54, 5.79, 11.49], "Al10": [9.41, 4.62, 0.32], "Al11": [4.93, 4.91, 3.36], "Al12": [7.87, 7.43, 9.69], "Al13": [9.04, 1.75, 6.68], "Al14": [6.92, 3.25, 7.72], "Al15": [5.75, 8.58, 8.24], "Al16": [3.57, 0.97, 8.9], "Al17": [7.53, 7.32, 6.59], "Al18": [1.52, 2.68, 6.97], "Al19": [4.56, 9.72, 5.93], "Al20": [3.55, 9.8, 3.42], "Al21": [8.38, 9.15, 2.15], "Al22": [6.75, 5.09, 10.49], "Al23": [5.56, 7.41, 4.66], "Al24": [1.27, 4.99, 5.55], "Al25": [7.17, 3.0, 2.05], "Al26": [10.53, 2.21, 2.16], "Al27": [9.54, 9.46, 4.95], "Al28": [5.02, 1.67, 4.08], "Hf29": [1.59, 10.29, 7.63], "Hf30": [3.28, 8.94, -0.15], "Hf31": [6.68, 10.73, 10.71], "Hf32": [10.26, 10.85, 10.45], "Hf33": [10.01, 4.77, 8.39], "Hf34": [0.98, 8.99, 2.26], "Hf35": [10.34, 6.63, 2.71], "Hf36": [1.98, 3.88, 2.41], "Hf37": [4.54, 4.37, 6.23], "Hf38": [2.85, 7.07, 8.22], "Hf39": [10.35, 7.93, 7.48], "Hf40": [1.39, 2.87, 10.62], "Hf41": [0.49, 6.99, 10.68], "O42": [7.77, 4.12, 0.75], "O43": [2.21, -0.12, 9.38], "O44": [5.91, 6.91, 2.87], "O45": [2.28, 8.47, 3.8], "O46": [3.92, 5.57, 7.66], "O47": [8.78, 2.19, 2.43], "O48": [4.36, 7.45, 0.81], "O49": [1.09, 3.23, 8.57], "O50": [11.25, 6.41, 8.71], "O51": [6.91, 9.18, 9.52], "O52": [6.84, 9.27, 1.28], "O53": [7.34, 1.5, 7.35], "O54": [7.25, 6.62, 4.98], "O55": [9.96, 6.26, 0.68], "O56": [0.4, 1.39, 6.24], "O57": [4.9, 4.82, 10.82], "O58": [1.22, 8.4, 8.51], "O59": [2.63, 2.28, 1.32], "O60": [0.47, 9.01, 6.15], "O61": [5.11, 2.75, 7.21], "O62": [5.61, 2.14, 0.77], "O63": [2.95, 10.68, 4.95], "O64": [8.56, 2.8, 5.08], "O65": [6.7, 4.52, 6.45], "O66": [4.15, 0.7, 2.89], "O67": [4.6, 5.9, 4.83], "O68": [1.1, 2.42, 3.57], "O69": [1.18, 7.02, 1.69], "O70": [2.02, 4.62, 0.33], "O71": [8.42, 10.05, 3.61], "O72": [3.07, 8.68, 6.64], "O73": [6.48, 3.74, 9.33], "O74": [4.26, 8.16, 9.1], "O75": [5.04, 10.22, 7.71], "O76": [9.79, 9.53, 1.17], "O77": [8.03, 0.95, 10.65], "O78": [5.19, 0.65, 5.5], "O79": [3.66, 5.06, 2.17], "O80": [6.91, 6.78, 0.01], "O81": [4.58, 10.53, 11.15], "O82": [8.78, 3.42, 7.53], "O83": [1.17, 5.21, 3.82], "O84": [10.11, 3.74, 10.13], "O85": [3.32, 2.5, 9.88], "O86": [9.06, 6.25, 7.04], "O87": [5.36, 1.34, 9.22], "O88": [10.69, 4.52, 6.23], "O89": [0.11, 0.19, 3.27], "O90": [10.96, 1.52, 0.46], "O91": [6.58, 1.87, 3.36], "O92": [1.4, 6.61, 6.29], "O93": [8.47, 5.59, 9.7], "O94": [8.94, 0.54, 5.42], "O95": [8.76, 8.59, 6.32], "O96": [2.52, 6.86, 10.29], "O97": [2.85, 9.69, 1.76], "O98": [2.57, 1.3, 7.43], "O99": [10.47, 8.35, 3.78], "O100": [6.9, 7.16, 8.23], "O101": [4.43, 3.36, 4.22], "O102": [6.62, 4.52, 2.99], "O103": [9.51, 8.24, 9.44], "O104": [2.5, 3.84, 6.05], "O105": [8.4, 7.4, 2.43], "O106": [5.84, 8.25, 6.37], "O107": [10.1, 0.73, 8.36], "O108": [1.08, 8.97, 11.05], "O109": [10.76, 3.94, 1.51], "O110": [9.09, 5.32, 3.73], "O111": [4.79, 8.92, 4.29], "V112": [8.6, 4.65, 5.59]}}, "gap_in_hse06_ev": 5.98, "gap_in_r2scan_ev": 4.72, "levels": [{"charges": "+1/0", "above_valence_edge_in_hse06_ev": 2.36, "below_conduction_edge_in_hse06_ev": 3.62, "above_valence_edge_in_r2scan_ev": 1.91}, {"charges": "0/−1", "above_valence_edge_in_hse06_ev": 3.55, "below_conduction_edge_in_hse06_ev": 2.42, "above_valence_edge_in_r2scan_ev": 3.03}, {"charges": "−1/−2", "above_valence_edge_in_hse06_ev": 4.88, "below_conduction_edge_in_hse06_ev": 1.09, "above_valence_edge_in_r2scan_ev": 4.1}], "vertical_levels": [{"from_charge": "+1", "to_charge": "0", "above_valence_edge_in_hse06_ev": 3.92, "below_conduction_edge_in_hse06_ev": 2.06}, {"from_charge": "0", "to_charge": "+1", "above_valence_edge_in_hse06_ev": 0.8, "below_conduction_edge_in_hse06_ev": 5.18}, {"from_charge": "0", "to_charge": "−1", "above_valence_edge_in_hse06_ev": 5.23, "below_conduction_edge_in_hse06_ev": 0.75}, {"from_charge": "−1", "to_charge": "0", "above_valence_edge_in_hse06_ev": 1.73, "below_conduction_edge_in_hse06_ev": 4.24}, {"from_charge": "−1", "to_charge": "−2", "above_valence_edge_in_hse06_ev": 6.14, "below_conduction_edge_in_hse06_ev": -0.16, "notes_on_hse06": ["Here it lies within the conduction band."]}, {"from_charge": "−2", "to_charge": "−1", "above_valence_edge_in_hse06_ev": 3.64, "below_conduction_edge_in_hse06_ev": 2.34}], "u_by_charge_in_hse06_ev": {"0": 1.19, "−1": 1.33}, "states_in_hse06": [{"charge": "+1", "unpaired_electrons": 0, "lowest_of_the_charges_tried_at_fermi_levels": "below 2.36 eV", "formation_energy_in_r2scan_ev": 1.28, "correction_included_in_hse06_ev": -0.08, "bonds_of_the_added_V": "O at 1.59, O at 1.73, O at 1.82, O at 1.89, O at 2.21, O at 2.51 Å", "unpaired_electrons_tried_in_either_method": [0], "starts": {"HSE06": 1, "r²SCAN": 7}, "largest_force_ev_per_angstrom": 0.026, "relaxed_positions_of_atoms_that_moved_over_0.15_angstrom": {"Al4": [7.46, 6.11, 3.44], "Al13": [9.08, 1.45, 7.05], "Al14": [7.07, 3.27, 7.65], "Al16": [3.59, 0.91, 9.05], "Hf37": [4.34, 4.34, 6.13], "O54": [7.14, 6.88, 4.99], "O61": [5.34, 2.93, 7.05], "O64": [8.79, 2.98, 4.76], "O65": [7.26, 4.5, 6.23], "O82": [8.94, 3.25, 7.46], "O94": [8.9, 0.7, 5.45], "O106": [5.66, 8.29, 6.43], "O110": [9.07, 5.44, 4.09], "V112": [8.84, 4.36, 5.54]}}, {"charge": "0", "unpaired_electrons": 1, "carriers": "on or beside the defect", "lowest_of_the_charges_tried_at_fermi_levels": "above 2.36 eV and below 3.55 eV", "formation_energy_in_r2scan_ev": 3.19, "bonds_of_the_added_V": "O at 1.61, O at 1.98, O at 2.02, O at 2.02, O at 2.07, O at 2.37 Å", "atoms_with_most_spin": [{"atom": "V112", "spin": 1.01}], "unpaired_electrons_tried_in_either_method": [1], "starts": {"HSE06": 1, "r²SCAN": 9}, "largest_force_ev_per_angstrom": 0.026, "relaxed_positions_of_atoms_that_moved_over_0.15_angstrom": {"Al4": [7.48, 6.1, 3.42], "Al13": [9.05, 1.49, 7.03], "Al17": [7.63, 7.2, 6.59], "O54": [7.14, 6.89, 4.96], "O64": [8.63, 2.99, 4.78], "O65": [6.91, 4.54, 6.32], "O82": [8.85, 3.32, 7.42], "O94": [8.89, 0.69, 5.46], "O106": [5.64, 8.29, 6.42], "O110": [9.08, 5.45, 4.01], "V112": [8.79, 4.35, 5.63]}}, {"charge": "−1", "unpaired_electrons": 2, "carriers": "on or beside the defect", "lowest_of_the_charges_tried_at_fermi_levels": "above 3.55 eV and below 4.88 eV", "formation_energy_in_r2scan_ev": 6.22, "correction_included_in_hse06_ev": 0.32, "bonds_of_the_added_V": "O at 1.81, O at 2.05, O at 2.08, O at 2.09, O at 2.11, O at 2.22 Å", "atoms_with_most_spin": [{"atom": "V112", "spin": 1.83}], "other_minima": [{"uncorrected_energy_over_this_in_hse06_ev": 0.14, "unpaired_electrons": 2}], "unpaired_electrons_tried_in_either_method": [0, 2], "starts": {"HSE06": 2, "r²SCAN": 12}, "largest_force_ev_per_angstrom": 0.039, "relaxed_positions_of_atoms_that_moved_over_0.15_angstrom": {"O54": [7.16, 6.86, 4.94], "O110": [9.09, 5.39, 3.9], "V112": [8.75, 4.49, 5.7]}}, {"charge": "−2", "unpaired_electrons": 3, "carriers": "on or beside the defect", "lowest_of_the_charges_tried_at_fermi_levels": "above 4.88 eV", "formation_energy_in_r2scan_ev": 10.32, "correction_included_in_hse06_ev": 0.94, "bonds_of_the_added_V": "O at 1.96, O at 2.10, O at 2.16, O at 2.16, O at 2.19, O at 2.26 Å", "atoms_with_most_spin": [{"atom": "V112", "spin": 2.64}], "other_minima": [{"uncorrected_energy_over_this_in_hse06_ev": 0.22, "unpaired_electrons": 3}, {"uncorrected_energy_over_this_in_hse06_ev": 0.58, "unpaired_electrons": 1, "carriers": "some trapped elsewhere in the film"}], "unpaired_electrons_tried_in_either_method": [1, 3], "starts": {"HSE06": 3, "r²SCAN": 13}, "largest_force_ev_per_angstrom": 0.042, "relaxed_positions_of_atoms_that_moved_over_0.15_angstrom": {"Al13": [8.93, 1.87, 6.47], "Al17": [7.61, 7.17, 6.58], "O54": [7.17, 6.85, 4.93], "O88": [10.84, 4.45, 6.32], "O107": [10.21, 0.66, 8.55], "V112": [8.77, 4.58, 5.71]}}]}